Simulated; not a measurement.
{"formula": "BaZnOTe", "space_group": "P6_3mc", "property": "Seebeck coefficient against doping and temperature", "of": {"carriers": "electrons"}, "method": {"name": "Boltzmann equation at a constant relaxation time, on r²SCAN's bands with spin–orbit coupling and without rVV10", "program": "The DFT code and BoltzTraP2 26.3.1", "known_error": "In our only tests with gaps over 1 eV in r²SCAN, on three oxides and TiCoSb, whose gaps reach 2.2 eV, it fell short of all 14 measured coefficients, typically by a third. Our checks add no k-points between the lines that a note describes, so a value can occasionally be off by several times what they show, above all where many bands cross near an edge, as in a supercell."}, "notes": ["Each mass is that of one parabolic band with as many electrons and the same conductivity or Seebeck coefficient.", "The values without an axis are for grains of all orientations side by side.", "While one sign of carrier conducts, the coefficient depends on how the relaxation time changes with energy, and not on its length. The second set of values has scattering in proportion to the density of states, which in doped crystals missed measurements by more, nearly always falling short, and sometimes had the wrong sign.", "Doping only moves the Fermi level in the static crystal's bands, which is crude at 10²¹ per cm³. Phonon drag and polarons are left out, and whether the crystal can be so doped or so heated isn't calculated.", "The remaining notes are on the crystal's structure and ground state.", "The gap of an oxide of Zn, Cd, In or tetravalent Sn in r²SCAN+rVV10 is often half the real one.", "With spin–orbit coupling a gap in r²SCAN+rVV10 is usually too narrow, so it needn't be nearer the real one than the gap without."], "values": {"net_doping_per_cm3": [1e+18, 1e+19, 1e+20, 1e+21], "seebeck_coefficient_microvolt_per_K": {"300 K": [-337, -167, -112, -35], "600 K": [-512, -327, -189, -70], "900 K": [-616, -421, -246, -100]}, "seebeck_coefficient_with_scattering_by_density_of_states_microvolt_per_K": {"300 K": [-274, -94, 7, -18], "600 K": [-375, -184, -46, -36], "900 K": [-459, -265, -104, -48]}, "seebeck_coefficient_by_axis_microvolt_per_K": {"a": {"300 K": [-338, -167, -110, -36], "600 K": [-512, -326, -188, -70], "900 K": [-615, -420, -246, -100]}, "c": {"300 K": [-325, -162, -131, null], "600 K": [-525, -342, -203, null], "900 K": [-627, -432, -253, null]}}, "conductivity_over_relaxation_time_1e18_per_ohm_m_s": {"300 K": [0.13, 1.3, 10, 82], "600 K": [0.11, 1.1, 9.9, 80], "900 K": [0.098, 0.98, 9.2, 77]}, "conductivity_over_relaxation_time_by_axis_1e18_per_ohm_m_s": {"a": {"300 K": [0.19, 1.8, 15, 110], "600 K": [0.16, 1.6, 14, 110], "900 K": [0.14, 1.4, 13, 110]}, "c": {"300 K": [0.027, 0.25, 2.2, null], "600 K": [0.023, 0.23, 2.2, null], "900 K": [0.021, 0.21, 2.1, null]}}, "fermi_level_above_the_conduction_band_bottom_eV": {"300 K": [-0.03, 0.05, 0.17, 0.4], "600 K": [-0.14, -0.02, 0.13, 0.39], "900 K": [-0.3, -0.12, 0.08, 0.38]}, "conductivity_mass_in_electron_masses": {"300 K": [0.21, 0.22, 0.27, 0.35], "600 K": [0.25, 0.25, 0.28, 0.35], "900 K": [0.29, 0.29, 0.31, 0.37]}, "seebeck_mass_in_electron_masses": {"300 K": [0.29, 0.33, 0.88, 1.2], "600 K": [0.58, 0.63, 0.94, 1.2], "900 K": [0.86, 0.88, 1.0, 1.2]}, "highest_power_factor_over_relaxation_time_1e10_W_per_m_K2_s": {"300 K": 16, "600 K": 47, "900 K": 82}, "doping_at_that_power_factor_per_cm3": {"300 K": 3e+20, "600 K": 4e+20, "900 K": 5e+20}, "seebeck_coefficient_at_that_power_factor_microvolt_per_K": {"300 K": -81, "600 K": -117, "900 K": -135}, "with_a_coefficient_of_at_least_100_microvolt_per_K": {"highest_power_factor_over_relaxation_time_1e10_W_per_m_K2_s": {"300 K": 15}, "doping_at_that_power_factor_per_cm3": {"300 K": 1e+20}, "seebeck_coefficient_at_that_power_factor_microvolt_per_K": {"300 K": -100}}, "gap_of_these_bands_eV": 2.16}, "structure": {"cell": {"a": 4.306, "c": 12.624}, "sites": [["Ba", "2b", "1/3", "2/3", 0], ["Zn", "2b", "1/3", "2/3", 0.3008], ["O", "2b", "1/3", "2/3", 0.4503], ["Te", "2a", 0, 0, 0.2207]], "relaxed_in": "r²SCAN+rVV10", "starting_structure": "a calculated one from the Open Quantum Materials Database"}, "ground_state": {"method": "r²SCAN+rVV10", "program": "dft", "energy_above_hull_meV_per_atom": 48, "magnetic_order": "none"}, "notes_on_the_results": {"notes": ["The bands have a gap of 2.16 eV, against a gap of 2.41 eV without spin–orbit coupling.", "The sums count the calculated bands' states within 1.2 eV of the band edges, with BoltzTraP2's limit on the Fermi function's argument (fd._FD_XMAX) set to 60. For the second set, our script finds the mean squared velocity at each energy in bins of 0.005 meV, on up to eight randomly shifted k-meshes.", "BoltzTraP2 interpolated the bands from 294 k-points that symmetry leaves distinct, and misses further points near the edges by about 1 meV. The crystal's lattice planes lie up to 12.6 Å apart, so each k-point near a band edge was put on a line of 12 across the zone, at right angles to those planes. As a check, the sums were repeated with lines of half as many, and with a Fourier series that is smoother from one line to the next, each time with other random shifts. That changes the given tables of Seebeck coefficients and conductivities by 4% or less, with a coefficient's size taken as at least 86 μV/K and at most 500. Any that it changes by over 5%, or doesn't give, is null, as is an axis's coefficient wherever its conductivity is. So is any mass or power factor that rests on one, or itself changes by over 10%, or whose best doping isn't settled.", "The highest power factor is sought among the dopings of 10¹⁷ to 10²¹ per cm³ that give the coefficient the carriers' own sign, and leave the Fermi level within 0.5 eV of the gap. At 300 K its coefficient is under 100 μV/K in size, so the carriers' own conduction of heat would leave a poor thermoelectric.", "The remaining notes are on the crystal's structure and ground state.", "The crystal's relaxation began in space group Cmc2_1 with 8 atoms in the primitive cell, and ended within 0.03 Å of the higher symmetry of space group P6_3mc.", "Another structure of this formula, one from Alexandria in space group P6_3mc too but with its atoms arranged differently, lies 14 meV per atom below the crystal."]}, "run_times": {"this_property": ["r²SCAN single point, 2 runs (8 atoms): 9 s (42 k-points) and 18 s (225 k-points) on 4 vCPUs (AMD EPYC).", "r²SCAN single point with band energies, 2 runs (8 atoms, 42 k-points): 10 s (bands at 4 k-points) and 23 s (bands at 78 k-points) on 4 vCPUs (AMD EPYC).", "r²SCAN+SOC single point with band energies, 4 runs (8 atoms, 42 k-points): from 9 s (bands at 48 k-points) to 33 s (bands at 15 k-points) on 16 vCPUs, summing to 1.8 min.", "r²SCAN+SOC single point with band energies (8 atoms, 42 k-points, bands at 130 k-points): 2.7 min on 4 vCPUs (Intel Xeon).", "BoltzTraP2, band interpolation and Boltzmann transport, 3 runs (8 atoms, 16 bands): from 60 s (294 irreducible k-points) to 89 s (234 irreducible k-points) on 4 vCPUs (Intel Xeon), summing to 3.8 min.", "Together these used 58 vCPU-minutes."]}}